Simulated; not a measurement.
{"formula": "TiTaVIr", "space_group": "F-43m", "property": "plasma frequency and Fermi velocity", "method": {"name": "r²SCAN", "program": "The DFT code and BoltzTraP2 26.3.1", "known_error": "In our tests on 28 metals, its plasma frequencies missed the measured ones by 13% in the median and were mostly too high, most of all in the magnets Fe and FeSn, at 1.7 and 2.6 times the measured."}, "notes": ["BoltzTraP2 interpolated the bands from 120 irreducible k-points. The sums over the Fermi surface are at 300 K, without spin–orbit coupling. The plasma frequency is Drude's, unscreened. All electrons are taken to have one mean free path λ, which isn't calculated. Correlations that make electrons heavier are left out.", "These are the figures of the magnetic order that is given, and can change much with that order.", "The remaining notes are on the crystal's structure and ground state.", "r²SCAN can give a metal moments that are too large, or that the real one lacks, and can choose the wrong order."], "structure": {"cell": {"a": 6.256}, "sites": [["Ti", "4a", 0, 0, 0], ["Ta", "4b", 0.5, 0.5, 0.5], ["V", "4c", 0.25, 0.25, 0.25], ["Ir", "4d", 0.75, 0.75, 0.75]], "relaxed_in": "r²SCAN", "starting_structure": "a calculated one from the Alexandria database"}, "values": {"plasma_frequency_eV": 4.17, "rms_fermi_velocity_1e5_m_per_s": 4.16, "resistivity_times_mean_free_path_1e-16_ohm_m2": 12.7, "spin_polarisation_of_current_percent": -73}, "ground_state": {"method": "r²SCAN", "program": "dft", "energy_above_hull_meV_per_atom": 55, "magnetic_order": "ferromagnetic"}, "notes_on_the_results": {"notes": ["The mean plasma frequency is 1.54 eV for the majority spin and 3.88 eV for the minority spin, which add in squares. In these sums the two spins have 0.05 and 0.54 states per eV and atom, with root-mean-square velocities of 5.51 and 4.02 × 10⁵ m/s. With one relaxation time, the current's spin polarisation is 73%, in favour of the minority spin."]}, "run_times": {"this_property": ["r²SCAN single point with band energies, 2 runs (4 atoms, 15×15×15 k-mesh, spin-polarised): 19 s (bands at 56 k-points) and 23 s (bands at 120 k-points) on 4 vCPUs (AMD EPYC).", "r²SCAN single point with band energies (4 atoms, 15×15×15 k-mesh, bands at 320 k-points, spin-polarised): 12 s on 16 vCPUs (AMD EPYC).", "BoltzTraP2, band interpolation and Boltzmann transport, 2 runs (4 atoms): 10 s (9 bands, 56 irreducible k-points) and 11 s (8 bands, 120 irreducible k-points) on 4 vCPUs (AMD EPYC).", "Together these used 7.4 vCPU-minutes."]}}